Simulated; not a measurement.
{"series": "SH on the dangling bonds in a stack of SiO₂ on strained Si₀.₇₅Ge₀.₂₅(110)", "what_changes": "the site", "about": "These values are gathered from the members' own records, and the series may have further members that aren't given here. A pair of members is compared in the methods that have both. The methods disagree on it if two put it in opposite orders, each by more than any stated margin, and it's otherwise too close to tell if one is within that margin. Signs are counted likewise. A percentage is null where the mean size is within the margin. Agreement between methods doesn't show that they're right.", "quantities": [{"quantity": "the binding energy against the free atoms or radicals, in eV, with the Fermi level at mid-gap in Si₀.₇₅Ge₀.₂₅", "methods_and_checks": ["Plane-wave PAW DFT, with waves that fade out about a cutoff of 510 eV and end at 561, the one k-point (¼, ¼, ¼) and 0.01 eV of Gaussian smearing. The meta-GGA r²SCAN and the screened hybrid HSE06 each relaxed all the atoms, at a fixed lattice. The learned potential PET-MAD proposed the forms. Each defect is in its lowest held charge, and a group such as OH is whole unless a note says otherwise. A layer's band edges are calculated apart, in the same functional on a k-mesh, and lined up by the potential at its inner atoms. They are the bulk material's, and lack a thin layer's confinement, though a monolayer's are those of the lone sheet. A crystal's have r²SCAN's shift from spin–orbit coupling, which nothing else has, and a glass's lie in the tails of its bands. Against 10 measured activation energies of H₂'s reaction with dangling bonds and of the H's loss, with zero-point terms, HSE06 was 0.35 eV off on average (16% of their size). That missed our marks, but beat predicting no change between like cases. The others' mean misses were: HISS 0.36 eV (17%), r²SCAN 0.39 eV (18%). At the Si and Ge of a channel, its barriers counted from H₂ in the gas were on average 0.33 eV too low (21%), and its energies to free an H atom 0.48 eV too high (18%). Some of the measured barriers count from H₂ dissolved in the oxide, which could move that first error by 0.1 eV (6%) either way. Those are all in Si, SiGe, SiC or SiO₂, and no other material's, passivant's or step's energy was checked. r²SCAN's anharmonic X–H stretches were on average 2.6% from 12 measured ones, some of them on free surfaces. That failed our check, as it did no better between like cases than predicting no change. Against 10 measured levels of dangling bonds at Si and SiC under SiO₂, HSE06 was 0.58 eV off on average (28% of the gap). That failed our check, as it did no better between like cases than predicting no change. On Si its +1/0 levels were on average 0.31 eV too low (28%), and its 0/−1 levels 0.13 eV too high (12%). On SiC those of a C adatom over a second-layer C, which may not be the measured centre, were 2.01 eV too high (62%). Against 46 measured levels of main-group defects in bulk crystals, placed in the middle of such stacks' channels, HSE06 gave a value for 43, and was 0.13 eV off on average (7% of the gap). That missed our marks, but beat predicting no change between like cases. Against 24 measured levels of transition metals placed likewise, HSE06 was 0.18 eV off on average (13% of the gap). That passed our check. Against 9 measured levels in insulators, which are less surely assigned, HSE06 gave a value for 7, and was 0.54 eV off on average (8% of the insulator's calculated gap), mostly too low. That missed our marks, but beat predicting no change between like cases. Against 36 measured valence offsets at insulators, HSE06 was 0.73 eV off on average (36% of their size), mostly too low. That missed our marks, but beat predicting no change between like cases. HSE06's isotropic hyperfine couplings were a median of 22% from 9 measured ones. That missed our marks, but beat predicting no change between like cases."], "members": [{"member": "a dangling bond on Si, backed by three O, at H127, 4.3 Å into the amorphous SiO₂ from interface 2, strained Si₀.₇₅Ge₀.₂₅(110) under SiO₂", "note": "At mid-gap HSE06 has the charge +1 when bare, and 0 with the passivant. The stack was built round an H atom at this site, so a larger passivant may have less room than one that was there as the insulator grew. Bare: In r²SCAN the search found a lower electronic state for charge −1, whose energy is given without a relaxation of its own.", "HSE06": 3.5, "HISS": 3.53, "r²SCAN": 3.74}, {"member": "a dangling bond on Si, backed by three Si (a centre of the Pb family), at H124, 0.8 Å into the Si₀.₇₅Ge₀.₂₅ from interface 2, strained Si₀.₇₅Ge₀.₂₅(110) under SiO₂", "note": "The stack was built round an H atom at this site, so a larger passivant may have less room than one that was there as the insulator grew.", "HSE06": 1.74, "HISS": 1.85, "r²SCAN": 1.87}, {"member": "a dangling bond on Si, backed by two O and one Si, at H123, 1.4 Å into the amorphous SiO₂ from interface 1, strained Si₀.₇₅Ge₀.₂₅(110) under SiO₂", "note": "The stack was built round an H atom at this site, so a larger passivant may have less room than one that was there as the insulator grew.", "HSE06": 2.97, "HISS": 3.05, "r²SCAN": 3.12}], "agreement": {"margin": 0.05, "all methods": {"on_each_member's_sign": {"agree": 3, "disagree": 0}, "on_each_pair's_order": {"agree": 3, "disagree": 0}}, "HISS against HSE06": {"on_each_member's_sign": {"agree": 3, "disagree": 0}, "on_each_pair's_order": {"agree": 3, "disagree": 0}, "mean_difference": 0.0733, "mean_absolute_difference_as_percent_of_the_mean_size": 2.7, "mean_absolute_difference_in_changes_between_members_as_percent_of_their_mean_size": 4.5}, "r²SCAN against HSE06": {"on_each_member's_sign": {"agree": 3, "disagree": 0}, "on_each_pair's_order": {"agree": 3, "disagree": 0}, "mean_difference": 0.173, "mean_absolute_difference_as_percent_of_the_mean_size": 6.3, "mean_absolute_difference_in_changes_between_members_as_percent_of_their_mean_size": 6.3}}}, {"quantity": "the energy that passivation takes up, in eV, with atoms exchanged with their elements and the Fermi level at mid-gap in Si₀.₇₅Ge₀.₂₅", "methods_and_checks": ["Plane-wave PAW DFT, with waves that fade out about a cutoff of 510 eV and end at 561, the one k-point (¼, ¼, ¼) and 0.01 eV of Gaussian smearing. The meta-GGA r²SCAN and the screened hybrid HSE06 each relaxed all the atoms, at a fixed lattice. The learned potential PET-MAD proposed the forms. Each defect is in its lowest held charge, and a group such as OH is whole unless a note says otherwise. A layer's band edges are calculated apart, in the same functional on a k-mesh, and lined up by the potential at its inner atoms. They are the bulk material's, and lack a thin layer's confinement, though a monolayer's are those of the lone sheet. A crystal's have r²SCAN's shift from spin–orbit coupling, which nothing else has, and a glass's lie in the tails of its bands. Against 10 measured activation energies of H₂'s reaction with dangling bonds and of the H's loss, with zero-point terms, HSE06 was 0.35 eV off on average (16% of their size). That missed our marks, but beat predicting no change between like cases. The others' mean misses were: HISS 0.36 eV (17%), r²SCAN 0.39 eV (18%). At the Si and Ge of a channel, its barriers counted from H₂ in the gas were on average 0.33 eV too low (21%), and its energies to free an H atom 0.48 eV too high (18%). Some of the measured barriers count from H₂ dissolved in the oxide, which could move that first error by 0.1 eV (6%) either way. Those are all in Si, SiGe, SiC or SiO₂, and no other material's, passivant's or step's energy was checked. r²SCAN's anharmonic X–H stretches were on average 2.6% from 12 measured ones, some of them on free surfaces. That failed our check, as it did no better between like cases than predicting no change. Against 10 measured levels of dangling bonds at Si and SiC under SiO₂, HSE06 was 0.58 eV off on average (28% of the gap). That failed our check, as it did no better between like cases than predicting no change. On Si its +1/0 levels were on average 0.31 eV too low (28%), and its 0/−1 levels 0.13 eV too high (12%). On SiC those of a C adatom over a second-layer C, which may not be the measured centre, were 2.01 eV too high (62%). Against 46 measured levels of main-group defects in bulk crystals, placed in the middle of such stacks' channels, HSE06 gave a value for 43, and was 0.13 eV off on average (7% of the gap). That missed our marks, but beat predicting no change between like cases. Against 24 measured levels of transition metals placed likewise, HSE06 was 0.18 eV off on average (13% of the gap). That passed our check. Against 9 measured levels in insulators, which are less surely assigned, HSE06 gave a value for 7, and was 0.54 eV off on average (8% of the insulator's calculated gap), mostly too low. That missed our marks, but beat predicting no change between like cases. Against 36 measured valence offsets at insulators, HSE06 was 0.73 eV off on average (36% of their size), mostly too low. That missed our marks, but beat predicting no change between like cases. HSE06's isotropic hyperfine couplings were a median of 22% from 9 measured ones. That missed our marks, but beat predicting no change between like cases."], "members": [{"member": "a dangling bond on Si, backed by three O, at H127, 4.3 Å into the amorphous SiO₂ from interface 2, strained Si₀.₇₅Ge₀.₂₅(110) under SiO₂", "note": "At mid-gap HSE06 has the charge +1 when bare, and 0 with the passivant. The stack was built round an H atom at this site, so a larger passivant may have less room than one that was there as the insulator grew. Bare: In r²SCAN the search found a lower electronic state for charge −1, whose energy is given without a relaxation of its own.", "HSE06": -2.15, "HISS": -2.3, "r²SCAN": -2.3}, {"member": "a dangling bond on Si, backed by three Si (a centre of the Pb family), at H124, 0.8 Å into the Si₀.₇₅Ge₀.₂₅ from interface 2, strained Si₀.₇₅Ge₀.₂₅(110) under SiO₂", "note": "The stack was built round an H atom at this site, so a larger passivant may have less room than one that was there as the insulator grew.", "HSE06": -0.4, "HISS": -0.61, "r²SCAN": -0.43}, {"member": "a dangling bond on Si, backed by two O and one Si, at H123, 1.4 Å into the amorphous SiO₂ from interface 1, strained Si₀.₇₅Ge₀.₂₅(110) under SiO₂", "note": "The stack was built round an H atom at this site, so a larger passivant may have less room than one that was there as the insulator grew.", "HSE06": -1.62, "HISS": -1.82, "r²SCAN": -1.68}], "agreement": {"margin": 0.05, "all methods": {"on_each_member's_sign": {"agree": 3, "disagree": 0}, "on_each_pair's_order": {"agree": 3, "disagree": 0}}, "HISS against HSE06": {"on_each_member's_sign": {"agree": 3, "disagree": 0}, "on_each_pair's_order": {"agree": 3, "disagree": 0}, "mean_difference": -0.187, "mean_absolute_difference_as_percent_of_the_mean_size": 13.4, "mean_absolute_difference_in_changes_between_members_as_percent_of_their_mean_size": 3.4}, "r²SCAN against HSE06": {"on_each_member's_sign": {"agree": 3, "disagree": 0}, "on_each_pair's_order": {"agree": 3, "disagree": 0}, "mean_difference": -0.08, "mean_absolute_difference_as_percent_of_the_mean_size": 5.8, "mean_absolute_difference_in_changes_between_members_as_percent_of_their_mean_size": 6.9}}}]}